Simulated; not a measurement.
{"formula": "Y3BiO7", "space_group": "P-1", "property": "point defect", "of": {"defect": "W on Bi's site", "site": ["Bi", "1a", 0, 0, 0]}, "method": {"name": "HSE06 supercell at one k-point, with the atoms held where r²SCAN left them after a search in PBEsol, and corrected for its size", "program": "VASP 6.6.1, with our DFT code for the band gap and the permittivities, and pydefect 0.10.1 for the correction"}, "notes": ["Charges from +1 to −1 were calculated, in a supercell of 66 atoms whose images lie 9.9 Å apart. There, at one mean-value k-point, away from Γ, VASP relaxed twelve defect structures with PBEsol, and then, with r²SCAN, the best at each charge that the defect held. A relaxation stops, often at its first step in the second functional, once it is predicted to gain under 4 meV more in the first or 8 meV in the second, and that gain is counted. One that runs out of steps may have up to 50 meV left. The size correction (after Kumagai and Oba) uses a static permittivity of 15 to 21 by axis. Of two sites it is on the one that is lowest at a charge of +1, by 0.40 eV in PBEsol. Its other charges were started only there, and on another site its levels may differ.", "Where W has a partly filled d or f shell, its levels are less sure, since its structures and spins come from semilocal functionals, and a hybrid too can misplace such a shell.", "Each charge's spin was chosen at a k-point that splits degenerate levels, and in PBEsol unless another came close there, so a higher one may be the true one. Only the nearest neighbours are listed, so longer bonds may be left out.", "In such a compound of Bi, HSE06's gap may be too wide as well as too narrow, and the levels' depths err with it.", "Spin–orbit coupling is left out, though it is strong in the 5d shell of W, so any level or spin that involves that shell is less sure.", "The remaining notes are on the crystal's structure and ground state.", "The gap in r²SCAN is typically 20 to 30% too narrow, by our tests."], "caution": "Some of these results are doubtful; see the notes after them.", "values": {"host_band_gap_eV": 3.05, "stable_charges": null, "transition_levels": [{"charges": "+1/-1", "above_valence_band_eV": null, "below_conduction_band_eV": null}]}, "structure": {"cell": {"a": 6.497, "b": 6.488, "c": 7.643, "alpha": 73.1, "beta": 89.69, "gamma": 81.3}, "sites": [["Y", "2i", 0.2651, 0.4768, 0.3869], ["Y", "2i", 0.271, 0.4629, 0.8827], ["Y", "2i", 0.462, 0.9944, 0.2516], ["Bi", "1a", 0, 0, 0], ["Bi", "1b", 0, 0, 0.5], ["O", "2i", 0.0672, 0.6517, 0.6206], ["O", "2i", 0.0741, 0.6708, 0.0366], ["O", "2i", 0.1209, 0.9013, 0.2754], ["O", "2i", 0.2964, 0.0712, 0.5145], ["O", "2i", 0.2996, 0.0759, 0.9517], ["O", "2i", 0.4436, 0.3515, 0.1671], ["O", "2i", 0.4545, 0.3624, 0.6555]], "relaxed_in": "r²SCAN", "starting_structure": "a guess, made by putting other elements into another crystal's structure, and relaxing or resizing it with learned potentials"}, "ground_state": {"method": "r²SCAN", "program": "our DFT code", "energy_above_hull_meV_per_atom": 0, "magnetic_order": "none"}, "notes_on_the_results": {"notes": ["VASP then ran HSE06 on two of the defect's structures and on the perfect cell, with the atoms held. Those are the states that were stable in r²SCAN or might become so, with any other spin that lay lowest in PBEsol but that neither of the two could hold, and the hybrid hasn't tested any other charge. The valence-band top is the perfect cell's highest level, moved by r²SCAN's step from its k-point to the true top, and the gap of 3.0 eV is HSE06's by our DFT code. These values leave out spin–orbit coupling, which widens the ground state's gap by 0.04 eV.", "The study in r²SCAN has these doubts. At a charge of −1, but for the move of the conduction-band bottom to HSE06's, electrons are bound hardly more deeply than in the perfect crystal, if at all, and may lie on the host. So that charge isn't counted. Whether a charge more negative than 0 is stable isn't known, since that turns on an energy that this method can't give. The hybrid ran only on its structures, so a level beside a charge of −1 isn't settled here either.", "As the Fermi level rises through the gap, the defect's charge seems to go from +1 to −1. (+1/−1) isn't settled: at a charge of 0, the search for a trapped electron found only one that has at most a quarter of its orbital on any one atom, and whose depth this method can't give. Such a carrier can still be a small polaron that one atom shares with its neighbours. By r²SCAN or r²SCAN+rVV10, with the self-interaction taken out, most that we examined had over two thirds of their orbital on seven atoms. Whatever that state's energy, the charges +1 and −1 cross 2.06 eV above the valence-band top and 0.99 eV below the conduction-band bottom, so the donor level is at least that deep. The charge of −1 may not be stable at all, since the state at a charge of 0 may lie lower.", "Counting from the valence-band top, the study from r²SCAN's energies, in the same gap, has (+1/−1) unsettled at 2.15 eV. Not all of that study's levels are settled.", "At a charge of +1, it has 6 O at 1.86 to 1.99 Å, where Bi had 6 O at 2.05 to 2.13 Å. At a charge of −1, it has 6 O at 1.85 to 2.06 Å, where Bi had 6 O at 2.05 to 2.13 Å, and one O atom has moved 0.9 Å off its site.", "The remaining notes are on the crystal's structure and ground state.", "Learned potentials relaxed some other structures of this formula and put them higher, and DFT didn't calculate them, so one may still be lower."], "on_the_method": {"known_error": "Twenty donors' levels were 0.13 eV from measured ones on average, but the eight deeper than 0.1 eV were 0.3 off and the worst 1.2."}}, "run_times": {"this_property": ["Our DFT code, r²SCAN single point (22 atoms, 36 k-points): 11 s on 4 vCPUs (AMD EPYC).", "Our DFT code, HSE06 single point with band energies (22 atoms, 36 k-points, bands at 1 k-point): 3.3 min on 16 vCPUs (AMD EPYC).", "Our DFT code, r²SCAN single point with band energies (22 atoms, 75 k-points, bands at 4 k-points): 8 s on 16 vCPUs (AMD EPYC).", "Our DFT code, r²SCAN DFPT Γ-point phonons, permittivity and Born charges with their ground state (22 atoms, 60 k-points, further k-points of its own for the field's response): 93 s on 16 vCPUs (AMD EPYC).", "pydefect, finite-size charge corrections, 17 runs: 2 to 4 s each on 4 vCPUs (AMD EPYC), summing to 44 s.", "Its runs, timed or not, include those on the perfect crystal, and the semilocal search for the defect's structures."]}}